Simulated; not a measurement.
{"formula": "Sr4Pt3Si", "space_group": "Pmm2", "property": "relaxed structure and formation energy", "method": {"name": "r²SCAN", "program": "our DFT code", "known_error": "On alloys and other crystals with few anions or none in our tests, it missed measured formation enthalpies by 0.05 eV per atom and volumes by 1.5% on average. Its competing phases and elements may have used any of our builds. Put on one zero, their energies agreed within 0.13 meV per atom in nine of ten, but about one magnetic run in fifty ended in another state."}, "notes": ["A learned potential took the relaxation's first steps, and DFT finished it. No distortion of lower symmetry was looked for, except any that an order of spins or orbitals brings, so the crystal may be unstable against one.", "The values with spin–orbit coupling rest on a further run, with no atom moved. All the others leave it out. In our tests on six compounds, our DFT code and VASP differed by 0.01 eV per atom on average in the coupling's effect on the formation energy.", "The hull is built from a list of measured and predicted phases of these elements, in the same method. Most of those were relaxed by a learned potential and then loosely by DFT, which in a few left the potential's cell as it was.", "In our tests the cohesive energies of 22 transition metals missed by 0.4 eV per atom on average, and a compound carries its elements' errors in proportion.", "The states at the Fermi level are averaged over about 0.1 eV.", "A label such as Sr1 counts that element's sites, in the structure's order.", "The formation energy is relative to fcc Sr (ferromagnetic in r²SCAN, unlike the real metal; the moments lower that metal by about 8 meV per Sr atom), fcc Pt and diamond Si.", "Our list of phases has no other structure of this formula, so none was compared."], "values": {"formation_energy_eV_per_atom": -0.824, "energy_above_hull_meV_per_atom": 92, "cohesive_energy_eV_per_atom": 4.43, "band_gap_eV": 0.0, "states_at_fermi_level_per_eV_per_atom": 0.39, "unenhanced_sommerfeld_coefficient_mJ_per_K2_per_mol_of_atoms": 0.91, "density_g_per_cm3": 7.26, "volume_Å3_per_atom": 27.57, "magnetic_order": "none", "formation_energy_with_spin_orbit_eV_per_atom": -0.787, "band_gap_with_spin_orbit_eV": 0.0, "states_at_fermi_level_with_spin_orbit_per_eV_per_atom": 0.42, "dimensions_of_bonding": 3, "is_polar": true, "nearest_neighbours_Å": {"Pt–Si": 2.38, "Pt–Pt": 2.74, "Sr–Pt": 3.09}, "neighbours": {"Sr1": "3 Pt (2 at 3.10 and 1 at 3.12 Å), 4 Si at 3.35 Å and 6 Sr at 3.98 Å", "Sr2": "7 Pt (4 at 3.22, 2 at 3.28 and 1 at 3.56 Å) and 6 Sr (2 at 3.75 and 4 at 3.93 Å)", "Sr3": "5 Pt (1 at 3.09 and 4 at 3.36 Å), 2 Si at 3.11 Å and 6 Sr (4 at 3.93 and 2 at 3.98 Å)", "Sr4": "6 Pt (4 at 3.21 and 2 at 3.24 Å), 1 Si at 3.62 Å and 6 Sr (2 at 3.75 and 4 at 3.98 Å)", "Pt1 and Pt3": "2 Pt at 2.74 Å (106° apart) and 7 Sr at 3.09 to 3.28 Å", "Pt2": "2 Si at 2.38 Å (133° apart) and 7 Sr (2 at 3.10, 4 at 3.36 and 1 at 3.56 Å)", "Si": "2 Pt at 2.38 Å (133° apart) and 7 Sr (2 at 3.11, 4 at 3.35 and 1 at 3.62 Å)"}, "lowest_mixture_of_other_formulas": [{"formula": "Sr3Pt2", "space_group": "R-3", "share_of_atoms": 0.625, "formation_energy_eV_per_atom": -0.808, "structure_is_from": "the Materials Project"}, {"formula": "SrPtSi", "space_group": "P2_13", "share_of_atoms": 0.375, "formation_energy_eV_per_atom": -1.095, "structure_is_from": "the Materials Project"}], "energy_above_that_mixture_meV_per_atom": 92}, "structure": {"cell": {"a": 4.374, "b": 4.508, "c": 11.187}, "sites": [["Sr", "1a", 0, 0, 0], ["Sr", "1b", 0, 0.5, 0.4918], ["Sr", "1c", 0.5, 0, 0.7032], ["Sr", "1d", 0.5, 0.5, 0.2192], ["Pt", "1a", 0, 0, 0.2793], ["Pt", "1b", 0, 0.5, 0.8104], ["Pt", "1c", 0.5, 0, 0.4272], ["Si", "1d", 0.5, 0.5, 0.8954]], "relaxed_in": "r²SCAN", "before_relaxation": {"source": "a calculated one from the Alexandria database", "space_group": "Pmm2", "cell": {"a": 4.404, "b": 4.512, "c": 11.267}, "sites": [["Sr", "1a", 0, 0, 0], ["Sr", "1b", 0, 0.5, 0.4915], ["Sr", "1c", 0.5, 0, 0.704], ["Sr", "1d", 0.5, 0.5, 0.2185], ["Pt", "1a", 0, 0, 0.2788], ["Pt", "1b", 0, 0.5, 0.8108], ["Pt", "1c", 0.5, 0, 0.4279], ["Si", "1d", 0.5, 0.5, 0.8957]]}}, "notes_on_the_results": {"notes": ["No lower state came from starting with parallel spins."]}, "run_times": {"relaxation_and_ground_state": ["The learned potential PET-MAD, first guess at the structure, which DFT may not use (8 atoms): 15 s on 4 vCPUs (AMD EPYC).", "Our DFT code, r²SCAN single point, 5 runs (8 atoms): from 15 s (168 k-points, light settings) to 31 s (168 k-points, spin-polarised, light settings) on 4 vCPUs (AMD EPYC), summing to 1.9 min.", "Our DFT code, r²SCAN relaxation (8 atoms, 196 k-points, 6 steps): 19 s on 16 vCPUs (AMD EPYC).", "Our DFT code, r²SCAN single point with band energies (8 atoms, 210 k-points, bands at 197 k-points): 12 s on 16 vCPUs (AMD EPYC).", "Our DFT code, r²SCAN single point with density of states (8 atoms, 96 k-points, 768-point k-mesh for the density of states): 16 s on 16 vCPUs (AMD EPYC).", "Our DFT code, r²SCAN+SOC single point with density of states (8 atoms, 96 k-points, 768-point k-mesh for the density of states): 34 s on 16 vCPUs (AMD EPYC).", "Together these used 30 vCPU-minutes."]}}